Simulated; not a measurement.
{"step": "Al(C2H5)2Cl* → Al(C2H5)2* + Cl*", "face": "θ-CuAl₂(001)", "about": "Part of a network of reactions for the thermal atomic layer deposition of CuAl2 on itself. The slab was cut from the crystal at rev-vdW-DF2's lattice (a = 6.044, c = 4.870 Å), and is 7.1 Å thick, with its lowest 55% of atoms held and Al outermost. In rev-vdW-DF2 it had the lowest surface energy of 29 endings of 9 low-index faces that aren't polar, each in its smallest cell, at chemical potentials midway between those of the film's equilibria with its two neighbouring solids. In rev-vdW-DF2's tests of this slab with Cl, CO and an adatom, a finer k-mesh than the energies' moved an energy of adsorption by up to 0.07 eV (5.8%), a wider cell (where the site was the same) by 0.02 eV (1.8%), and more held layers by 0.10 eV (8.0%), where the percentages are of those energies' mean size. The film is taken to be this form of the crystal, though it may grow in another, or be amorphous.", "method": "Plane-wave PAW DFT in our DFT code. rev-vdW-DF2 made the structures and vibrations, from starts that learned potentials proposed, and r²SCAN+rVV10, optB88-vdW and RPBE are single points on those structures. optB88-vdW is close kin to rev-vdW-DF2, so their agreement shows little, and RPBE has no dispersion, so it binds large fragments too weakly. A star marks what is adsorbed. Each fragment is alone in its cell on a clean face, where a film that grows is crowded and rough. Energies are electronic, with no zero-point energy unless they say so. The slab is Al64Cu24, with its lowest 48 atoms held, in a cell of 1.46 nm² by 25 Å, with a dipole correction. Its k-mesh is 3×3 for structures and 3×3 for energies, which are extrapolated from a Gaussian smearing of 0.2 eV. Each energy had a search for lower electronic states. rev-vdW-DF2's also tested for a magnet, and the other methods have spin only where it found one. Wavenumbers are with the slab held still, so by the reduced mass the stretch of a bond to one of its atoms is too low, by up to about half where that atom is much the lighter. Reactants and products are each at their lowest found, and apart, from runs that aren't among those timed here. Free molecules and solids were relaxed in rev-vdW-DF2 too, in cells and meshes of their own, and each method has one cutoff for them and the slab. Atoms count as bonded within 1.22 times the sum of their covalent radii plus 0.1 Å, and hollows of different stacking aren't told apart.", "search": "The learned potential PET-MAD began 18 scans and 40 guesses with the bonds half made, and refined the lowest, which it also tried at 24 other places. Another learned potential climbed from 32 copies of the lowest tops. DFT tried 4 of the lowest paths, and a lower one may exist. Moves between sites and conformers are taken to be faster than the step. One calculator jumped between all these structures, which is the likely cause of any warning on its trajectory's energy.", "known_errors": ["Against 15 barriers of small molecules on Ru, Rh, Ir and NiAl, derived from measurements (three are those of functionals that match molecular beams, one of them RPBE), the mean absolute error was 0.41 eV (46% of the mean size) in rev-vdW-DF2, 0.50 (55%) in r²SCAN+rVV10, 0.35 (39%) in optB88-vdW and 0.16 (18%) in RPBE. On average rev-vdW-DF2 put the 7 from the gas 0.56 eV (77%) too low, the 5 splittings on the surface 0.29 eV (31%) too low and the 3 recombinations 0.28 eV (22%) too high. In rev-vdW-DF2, 29 differences between them of over 0.2 eV (0.87 on average) were 58% off, and 86% had the right sign. So rev-vdW-DF2 missed our pass mark (0.2 eV and 25%, with differences under 50% off and 85% right in sign). RPBE met it. Trends between faces are barely tested. No measured case had a halogen, a precursor or a large ligand, or was on Mo or a silicide.", "In all 26 whole reactions that were checked against tabulated enthalpies (of metal halides, carbonyls and RuO₄), all four methods put the way from the gaseous precursor to the film too far uphill, by a mean 1.6 to 1.9 eV a molecule (47% to 57% of the mean size). Their spread doesn't show this error, and how it's shared among the steps is unknown.", "A random 162 steps were searched again on PET-MAD alone, about three times as hard and from another seed. In rev-vdW-DF2 its top was over 0.1 eV lower (about 14% of a typical barrier) in 24, and that much higher in 11. Only 10 of the lower ones were converged saddles that lead to the products, and those were at most 0.5 eV lower.", "As a test of the program alone, VASP made r²SCAN+rVV10 single points on the same structures for 1099 steps of smaller fragments without spin. Its barriers differed from our DFT code's by a mean 0.004 eV (0.6% of their mean size), and by at most 0.03."], "outcome": "The top is a saddle that was converged on DFT's forces, with a negative curvature along its mode. DFT relaxations from its two sides gave the structures before and after it. Those could stop at 0.05 eV/Å, so either may be a shelf and no true minimum.", "top_above_the_reactants_eV": {"rev-vdW-DF2": 0.29, "r²SCAN+rVV10": 0.35, "optB88-vdW": 0.31, "RPBE": 0.3, "range": "0.06 eV, 19% of their mean size (0.06 eV without RPBE)"}, "top_above_the_free_molecule_eV": {"rev-vdW-DF2": -1.21, "r²SCAN+rVV10": -1.24, "optB88-vdW": -1.27, "RPBE": -0.2, "range": "1.07 eV, 109% of their mean size (0.06 eV without RPBE)", "signs": "agree"}, "reaction_energy_eV": {"rev-vdW-DF2": 0.31, "r²SCAN+rVV10": 0.29, "optB88-vdW": 0.37, "RPBE": 0.28, "range": "0.09 eV, 29% of their mean size (0.08 eV without RPBE)", "signs": "agree"}, "rates": {"about": "By transition-state theory, at kT/h over the highest in free energy of the top and the two sides, with no tunnelling, diffusion or count of equivalent paths. Where two fragments meet, a constant is per site, and is to be multiplied by both coverages. The adsorbate's atoms vibrate harmonically on a rigid slab, with imaginary modes and those under 50 cm⁻¹ raised to that, which understates the entropy of what is loosely bound.", "°C": [200, 300, 400], "forward": {"rev-vdW-DF2_zero_point_change_to_the_top_eV": -0.02, "rev-vdW-DF2_prefactor_over_the_top_at_300_°C_per_s": "1.2e+12", "log10_rate_constant_per_s": {"rev-vdW-DF2": [9.1, 9.7, 10.0], "r²SCAN+rVV10": [8.5, 9.1, 9.6], "optB88-vdW": [8.9, 9.5, 9.9], "RPBE": [9.1, 9.6, 10.0], "range": [0.6, 0.6, 0.4], "range_without_RPBE": [0.6, 0.6, 0.4]}}, "backward": {"rev-vdW-DF2_zero_point_change_to_the_top_eV": -0.01, "rev-vdW-DF2_prefactor_over_the_top_at_300_°C_per_s": "1.9e+12", "log10_rate_constant_per_s": {"rev-vdW-DF2": [12.5, 12.5, 12.5], "r²SCAN+rVV10": [11.7, 11.8, 11.9], "optB88-vdW": [13.0, 12.9, 12.8], "RPBE": [12.1, 12.2, 12.2], "range": [1.3, 1.1, 0.9], "range_without_RPBE": [1.3, 1.1, 0.9]}}, "from_the_gas": {"about": "Of an ideal gas that is trapped at every collision, and then either leaves or takes this step, on 15 sites a nm².", "collisions_per_site_and_s_at_10_Pa": [7400.0, 6700.0, 6200.0], "log10_chance_per_collision": {"rev-vdW-DF2": [0.0, 0.0, 0.0], "r²SCAN+rVV10": [0.0, 0.0, 0.0], "optB88-vdW": [0.0, 0.0, 0.0], "RPBE": [-3.4, -3.6, -3.8], "range": [3.4, 3.6, 3.8], "range_without_RPBE": [0.0, 0.0, 0.0]}}}, "in_rev-vdW-DF2": {"apart": {"Al(C2H5)2Cl*": "Al to 2 Al; Cl to 1 Al", "Al(C2H5)2*": "Al to 4 Al and 1 Cu; C to 1 Al", "Cl*": "Cl to 1 Al"}, "along_the_path": {"before": {"eV_against_the_top_on_the_structures_mesh": -0.28, "parting_Al1–Cl16_Å": 2.33, "bonded": "Al to 2 Al; Cl to 1 Al"}, "top": {"eV_against_the_top_on_the_structures_mesh": 0.0, "parting_Al1–Cl16_Å": 2.98, "bonded": "Al to 3 Al; C to 1 Al; Cl to 1 Al"}, "after": {"eV_against_the_top_on_the_structures_mesh": -0.01, "parting_Al1–Cl16_Å": 3.45, "bonded": "Al to 3 Al; C to 1 Al; Cl to 1 Al"}}, "at_the_top": {"bonds_to_the_slab_Å": {"Al1–Al(s)": [2.65, 2.68, 2.77], "C9–Al(s)": [2.38], "Cl16–Al(s)": [2.25]}, "own_bonds_Å": {"Al1–C2": 1.98, "C2–C5": 1.53, "Al1–C9": 2.09, "C9–C12": 1.53}, "bader_charge_e": -0.93, "bader_charges_e": {"Al1": 1.45, "C2": -0.64, "C5": 0.03, "C9": -0.84, "C12": 0.01, "Cl16": -0.84}, "work_function_eV": {"clean": 4.06, "with_it": 4.12}, "largest_move_of_a_slab_atom_Å": 0.39, "wavenumbers_cm-1": "65i 22 57 63 77 87 108 114 126 140 149 223 226 244 261 279 447 484 588 600 870 899 931 938 974 985 1154 1161 1191 1212 1356 1359 1363 1390 1431 1438 1438 1451 2812 2907 2910 2911 2918 2950 2964 2967 2977 2983", "structure_Å": "Al1 0.00 0.00 2.21; C2 0.53 -0.90 3.90; H3 1.00 -0.14 4.55; H4 -0.39 -1.22 4.41; C5 1.48 -2.09 3.70; H6 2.42 -1.79 3.23; H7 1.73 -2.58 4.66; H8 1.02 -2.86 3.05; C9 -1.10 1.74 2.57; H10 -1.22 2.72 2.06; H11 -0.39 2.01 3.37; C12 -2.46 1.31 3.14; H13 -2.36 0.46 3.83; H14 -3.16 1.00 2.35; H15 -2.94 2.13 3.70; Cl16 2.25 1.94 2.50; Al(s) 1.32 -0.35 -0.09; Al(s) -1.44 -1.41 0.31; Al(s) -0.68 1.63 0.23; Al(s) 2.46 2.48 0.33"}}, "notes": ["No barrier was sought between the gas and its adsorbed state.", "In optB88-vdW the top lies below the reactants or the products, so the barrier is only the rise to the higher of those."], "run_times": ["a search for a fragment's poses with the learned potential PET-MAD (104 atoms): 1,271 s on 16 vCPUs (Intel Xeon).", "a search for a step's saddles with the learned potential PET-MAD (104 atoms): 1,963 s on 16 vCPUs (AMD EPYC).", "rev-vdW-DF2 search for a saddle and its ends in our DFT code, with the learned potential PET-MAD choosing the steps, 2 runs (104 atoms): 897 to 1,207 s each on 16 vCPUs (AMD EPYC).", "rev-vdW-DF2 relaxation of a slab in our DFT code (88 atoms): 45 s on 16 vCPUs (AMD EPYC).", "rev-vdW-DF2 single point on a slab in our DFT code, with a search for lower electronic states, 3 runs (88 to 104 atoms): 29 to 421 s each on 16 vCPUs (AMD EPYC).", "r²SCAN+rVV10 single point on a slab in our DFT code, with a search for lower electronic states, 2 runs (88 to 104 atoms): 112 to 242 s each on 16 vCPUs (AMD EPYC).", "optB88-vdW single point on a slab in our DFT code, with a search for lower electronic states, 2 runs (88 to 104 atoms): 32 to 43 s each on 16 vCPUs (AMD EPYC).", "RPBE single point on a slab in our DFT code, with a search for lower electronic states, 2 runs (88 to 104 atoms): 34 to 63 s each on 16 vCPUs (AMD EPYC).", "searches for saddles and their ends with a learned potential, and not DFT (104 atoms): 42 s on one shared H100.", "rev-vdW-DF2 force constants of an adsorbate by finite differences in our DFT code, 3 runs (104 atoms): 754 to 1,025 s each on 16 vCPUs (AMD EPYC)."]}